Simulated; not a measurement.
{"formula": "La2PtAs2", "space_group": "P6_3/mmc", "property": "band gap", "method": {"name": "HSE06, without phonons or spin–orbit coupling, but for the values that name the coupling", "program": "dft", "known_error": "In our tests HSE06 closed several narrow gaps, of up to 0.3 eV, and an optical one of 0.75 eV. A zero can also be false where the real crystal has a lower symmetry."}, "structure": {"cell": {"a": 4.363, "c": 15.25}, "sites": [["La", "4f", "1/3", "2/3", 0.6179], ["Pt", "2b", 0, 0, 0.25], ["As", "2a", 0, 0, 0], ["As", "2c", "1/3", "2/3", 0.25]], "relaxed_in": "r²SCAN+rVV10", "starting_structure": "a calculated one, made by putting other elements into a structure from the Materials Project or the Crystallography Open Database and relaxing it with the learned potential PET-OMat"}, "values": {"band_gap_eV": 0.0, "band_gap_with_spin_orbit_eV": 0.0}, "ground_state": {"method": "r²SCAN+rVV10", "program": "dft", "energy_above_hull_meV_per_atom": 10, "band_gap_eV": 0.0, "band_gap_with_spin_orbit_eV": 0.0, "magnetic_order": "none"}, "notes_on_the_results": {"notes": ["The valence and conduction bands overlap, by at least 0.40 eV.", "When HSE06 is made self-consistent with spin–orbit coupling, any gap is still under 0.05 eV."]}, "run_times": {"this_property": ["HSE06 single point with band energies (10 atoms, 72 k-points, bands at 2 k-points): 26 s on 16 vCPUs (AMD EPYC).", "HSE06+SOC single point with band energies (10 atoms, 72 k-points, bands at 1 k-point): 2.1 min on 32 vCPUs (AMD EPYC).", "Together these used 73 vCPU-minutes."]}}